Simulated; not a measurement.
{"material": "amorphous TeO₂", "defect": "N in place of O", "method": "These results are calculated by density functional theory, in the hybrid HSE06 unless a key names another functional. The film is modelled by 6 periodic cells, with no surface, which were chosen from 8 for a low energy and a wide gap. First the learned potential PET-MAD-S 1.6 quenched them from the melt at about 50 K/ps, with springs to keep hot anions from pairing. r²SCAN then aged each by keeping whichever of over 100 local disturbances lowered it, and r²SCAN+rVV10 relaxed it to zero stress. Plain r²SCAN then relaxed its atoms once more. Each site is a random O atom of a cell. The film only relaxes about the defect, and isn't melted or annealed with it, so an impurity that was there during growth may be bonded otherwise. Our plane-wave PAW DFT code relaxed each charge at fixed volume and spin, first in r²SCAN (500 eV) from distorted starts and from the neighbouring charges' structures, and then in HSE06 (450 eV) from the best of those, at Γ. Spin–orbit coupling and zero-point motion are left out. Charged cells have Kumagai and Oba's correction, and vertical levels that of Gake et al., both in our own code, with the film's dielectric constants from perturbation theory in r²SCAN, at Γ in one to three of its cells.", "known_error": "In our tests, mostly on vacancies, H and main-group guests in oxides and nitrides, a site's thermodynamic level in HSE06 moved by 0.05 eV in VASP at the same structures (root mean square), by 0.2 in a cell four times as large, and by 0.2 with 60% more starts, which moved a mean of six sites by 0.1. Most hardly moved, and a few by 1 eV or more. Those starts moved HSE06's vertical levels by 0.4 eV, and formation energies in both HSE06 and r²SCAN by 0.2, apart from two sites in Si₃N₄. Where we compared them, HSE06's gaps of such cells lay from about 1.5 eV under measured ones (SiO₂ and AlN) to about 1 over (Nb₂O₅), so whether a level near an edge is in a real film's gap isn't settled.", "check_against_measurements": "In HSE06, eleven vertical levels in amorphous oxides were 0.9 eV from measured absorption, photoemission and detrapping energies (root mean square), which misses our bar of 0.6, though an absorption also has the attraction that these leave out. The error in a change was 1.2 eV, against 2.1 for predicting none. HSE06's thermodynamic levels in two silicate glasses failed against redox potentials in melts: under 80% of pairs were in order, and changes were worse than predicting none. A melt compensates each charge and these cells don't, and the errors follow the defect's charge, by about 1 eV for each unit.", "definitions": "A level is the Fermi level at which two relaxed charges are equal in energy, whatever barrier lies between them. A vertical level keeps the atoms of its first charge, and has no attraction between electron and hole. Each method's edges are its own highest filled and lowest empty levels of the same cell with nothing added. They can be tail states, and they and the film's own traps can lie on the miscoordinated atoms that a fast quench leaves. U is the level at which a charge gains an electron less that at which it loses one. It is given only at sites where every carrier is on or beside the defect, so its mean needn't be the difference of the mean levels. A carrier counts as spread if under about half of it lies in a sphere of 15 atoms' volume. So small a cell can't hold a shallow, hydrogen-like state. A state with no unpaired electron is spin-restricted. Each method has its own state of each charge, which is the lowest that it found, except that one with a spread carrier has to be 0.7 eV lower to count, and one with a carrier trapped elsewhere 0.5 eV. Charges that weren't tried can be lower, as the film itself can trap further carriers. A bond is any contact within 0.45 Å of the covalent radii's sum that no third atom bridges at over 80°. Formation energies have the Fermi level at the method's own valence edge, and exchange atoms with N₂ molecules and O₂ molecules. They leave out what the glass itself gained, where undoing the defect shows a gain.", "charges_tried": ["+1", "0", "−1"], "sites": 6, "levels": [{"charges": "+1/0", "above_valence_edge_in_hse06_ev": {"mean": 2.07, "standard_deviation": 0.11, "sites": 6}, "below_conduction_edge_in_hse06_ev": {"mean": 1.85, "standard_deviation": 0.15, "sites": 6}, "above_valence_edge_by_site_in_hse06_ev": [1.92, 2.02, 2.03, 2.19, 2.2, 2.05], "above_valence_edge_in_r2scan_ev": {"mean": 1.44, "standard_deviation": 0.15, "sites": 6}}, {"charges": "0/−1", "above_valence_edge_in_hse06_ev": {"mean": 1.04, "standard_deviation": 0.21, "sites": 6}, "below_conduction_edge_in_hse06_ev": {"mean": 2.88, "standard_deviation": 0.24, "sites": 6}, "above_valence_edge_by_site_in_hse06_ev": [0.91, 0.98, 1.11, 0.87, 1.44, 0.91], "above_valence_edge_in_r2scan_ev": {"mean": 0.64, "standard_deviation": 0.21, "sites": 6}}, {"charges": "+1/−1", "above_valence_edge_in_hse06_ev": {"mean": 1.55, "standard_deviation": 0.14, "sites": 6}, "below_conduction_edge_in_hse06_ev": {"mean": 2.37, "standard_deviation": 0.17, "sites": 6}, "above_valence_edge_by_site_in_hse06_ev": [1.41, 1.5, 1.57, 1.53, 1.82, 1.48], "above_valence_edge_in_r2scan_ev": {"mean": 1.04, "standard_deviation": 0.16, "sites": 6}}], "vertical_levels": [{"from_charge": "+1", "to_charge": "0", "above_valence_edge_in_hse06_ev": {"mean": 3.59, "standard_deviation": 0.22, "sites": 3}, "below_conduction_edge_in_hse06_ev": {"mean": 0.31, "standard_deviation": 0.25, "sites": 3}, "above_valence_edge_by_site_in_hse06_ev": [null, 3.53, 3.42, null, 3.84, null], "notes_on_hse06": ["At 3 of the 6 sites there is no value, as a carrier lay away from the defect, the orbital nearest the gap wasn't the defect's, the changed state wasn't found on it, or a calculation failed. The mean leaves such sites out."]}, {"from_charge": "0", "to_charge": "+1", "above_valence_edge_in_hse06_ev": {"mean": 0.05, "standard_deviation": 0.31, "sites": 3}, "below_conduction_edge_in_hse06_ev": {"mean": 3.86, "standard_deviation": 0.28, "sites": 3}, "above_valence_edge_by_site_in_hse06_ev": [null, -0.16, 0.4, null, -0.1, null], "notes_on_hse06": ["At 3 of the 6 sites there is no value, as a carrier lay away from the defect, the orbital nearest the gap wasn't the defect's, the changed state wasn't found on it, or a calculation failed. The mean leaves such sites out.", "At 2 of the 6 sites it lies within the valence band."]}, {"from_charge": "0", "to_charge": "−1", "above_valence_edge_in_hse06_ev": {"mean": 2.28, "standard_deviation": 0.18, "sites": 6}, "below_conduction_edge_in_hse06_ev": {"mean": 1.64, "standard_deviation": 0.22, "sites": 6}, "above_valence_edge_by_site_in_hse06_ev": [1.94, 2.36, 2.39, 2.27, 2.44, 2.25]}, {"from_charge": "−1", "to_charge": "0", "above_valence_edge_in_hse06_ev": {"mean": 0.2, "standard_deviation": 0.22, "sites": 4}, "below_conduction_edge_in_hse06_ev": {"mean": 3.73, "standard_deviation": 0.25, "sites": 4}, "above_valence_edge_by_site_in_hse06_ev": [0.12, 0.09, 0.07, null, 0.52, null], "notes_on_hse06": ["At 2 of the 6 sites there is no value, as a carrier lay away from the defect, the orbital nearest the gap wasn't the defect's, the changed state wasn't found on it, or a calculation failed. The mean leaves such sites out."]}], "u_by_charge_in_hse06_ev": {"0": {"mean": -1.03, "standard_deviation": 0.19, "sites": 6}}, "states_in_hse06": [{"charge": "+1", "sites_by_where_its_carriers_lie": {"on or beside the defect": 6}, "sites_where_it_is_the_lowest_of_the_charges_tried_somewhere_in_the_gap": 6, "sites_by_unpaired_electrons": {"0": 6}, "sites_with_a_hexavalent_Te": 2, "sites_with_a_new_bond_between_anions": {"N–O": 3}, "bonds_of_the_added_N": {"Te": {"mean_number": 2.5, "mean_length_angstrom": 2.07}, "O": {"mean_number": 0.5, "mean_length_angstrom": 1.4}}, "formation_energy_in_hse06_ev": {"mean": 2.45, "standard_deviation": 0.18, "sites": 6}, "formation_energy_in_r2scan_ev": {"mean": 2.96, "standard_deviation": 0.21, "sites": 6}}, {"charge": "0", "sites_by_where_its_carriers_lie": {"on or beside the defect": 6}, "sites_where_it_is_the_lowest_of_the_charges_tried_somewhere_in_the_gap": 0, "sites_by_unpaired_electrons": {"1": 6}, "sites_by_element_with_most_spin": {"N": 6}, "spin_on_the_added_N_where_the_state_has_unpaired_electrons": {"mean": 0.72, "standard_deviation": 0.25, "sites": 6}, "bonds_of_the_added_N": {"Te": {"mean_number": 2.3, "mean_length_angstrom": 2.1}}, "formation_energy_in_hse06_ev": {"mean": 4.52, "standard_deviation": 0.16, "sites": 6}, "formation_energy_in_r2scan_ev": {"mean": 4.4, "standard_deviation": 0.15, "sites": 6}}, {"charge": "−1", "sites_where_it_is_the_lowest_of_the_charges_tried_somewhere_in_the_gap": 6, "sites_by_unpaired_electrons": {"0": 6}, "bonds_of_the_added_N": {"Te": {"mean_number": 2.5, "mean_length_angstrom": 2.03}}, "formation_energy_in_hse06_ev": {"mean": 5.55, "standard_deviation": 0.2, "sites": 6}, "formation_energy_in_r2scan_ev": {"mean": 5.04, "standard_deviation": 0.18, "sites": 6}}], "film": {"cells": 6, "atoms_in_a_cell": {"O": 68, "Te": 34}, "atoms_of_all_its_cells_by_number_of_bonds_in_r2scan": {"O": {"1": 22, "2": 363, "3": 23}, "Te": {"3": 36, "4": 129, "5": 39}}, "density_in_r2scan_rvv10_g_per_cm3": 5.56, "static_dielectric_constant_in_r2scan": 26.13, "electronic_dielectric_constant_in_r2scan": 4.64, "gap_in_hse06_ev": 3.92, "gap_in_r2scan_ev": 3.1, "cells_found_to_trap_one_hole_stably_with_nothing_added_in_hse06": "6 of 6", "level_of_that_hole_above_valence_edge_in_hse06_ev": {"mean": 0.71, "standard_deviation": 0.07, "sites": 6}, "cells_found_to_trap_one_electron_stably_with_nothing_added_in_hse06": "6 of 6", "level_of_that_electron_above_valence_edge_in_hse06_ev": {"mean": 3.03, "standard_deviation": 0.13, "sites": 6}}, "run_times": ["a batch of r²SCAN relaxations in our DFT code, 94 runs (102 atoms): 14 to 944 s each on 16 vCPUs (AMD EPYC, Intel Xeon).", "a batch of HSE06 relaxations in our DFT code, 32 runs (2 to 102 atoms): 13 to 454 s each on 16 vCPUs (AMD EPYC).", "a batch of HSE06 single points in our DFT code, 6 runs (102 atoms): 41 to 425 s each on 16 vCPUs (AMD EPYC)."]}